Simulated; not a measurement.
{"formula": "PaCl4", "space_group": "I4_1/a", "property": "orbital make-up of the electronic states", "method": {"name": "r²SCAN+rVV10, with Löwdin's projections of the states", "program": "our DFT code", "known_error": "In our tests on 61 crystals, our DFT code and VASP agreed within 0.05 eV on a centre and 1 point on a share nine times in ten, but another choice of orbitals often changes a share by 10 to 60% of itself, and typically moves a centre by 0.1 eV, or by 0.3 for an early metal's d and 0.7 for a metal's p."}, "notes": ["Our DFT code projects the states on free atoms' orbitals, made orthogonal by Löwdin's method, and our own script averages over energy, so counts and shares are approximate.", "The remaining notes are on the crystal's structure and ground state.", "Few compounds of Pa have been made, so a missing competing phase is likelier than usual.", "A partly filled 5f shell has several states in r²SCAN, and a calculation can end in one that is up to 0.1 eV per atom above the lowest, with another gap and another ranking of the magnetic orders.", "r²SCAN puts the filled 5f levels of protactinium too high and the empty ones too low, so the real gap may be much wider than r²SCAN's, as it was by 1.5 to 2 eV in our tests of three dioxides.", "With spin–orbit coupling a gap in r²SCAN+rVV10 is usually too narrow, so it needn't be nearer the real one than the gap without.", "r²SCAN+rVV10 can choose the wrong magnetic order, or give one to a crystal that really has none."], "caution": "The crystal's structure or ground state is in some doubt; see the notes after the results.", "structure": {"origin_choice": 2, "cell": {"a": 6.322, "c": 12.791}, "sites": [["Pa", "4a", 0, 0.25, 0.125], ["Cl", "16f", 0.1632, 0.0282, 0.2995]], "relaxed_in": "r²SCAN+rVV10", "starting_structure": "a guess, made by putting other elements into another crystal's structure, and relaxing or resizing it with learned potentials"}, "values": {"filled_shells": null, "shares_of_the_band_edges_percent": null}, "ground_state": {"method": "r²SCAN+rVV10", "program": "our DFT code", "energy_above_hull_meV_per_atom": 0, "magnetic_order": "ferromagnetic"}, "notes_on_the_results": {"notes": ["A run for this analysis departs from the ground state's: the energy differs by over 25 meV per atom and the gap between the same k-points is 0.10 eV in place of 0.72. So one of the two isn't converged, or they are in different states. For that reason its figures, which follow, don't count as the crystal's values. Filled states per atom, of the shells that this analysis covers, with their centre, and in brackets their mean energies around the 10% and the 90% mark: Pa 6d, 2.1 electrons at −7.27 eV (−16.46 to −4.00); Pa 5f, 1.9 electrons at −1.64 eV (−4.76 to −0.03); Cl 3p, 5.2 electrons at −4.31 eV (−5.80 to −3.07). Energies are from the valence-band top, and states are counted down to −12 eV, or −17 for Pa 6d and Cl 3p. A shell may have gaps between its marks, and a little weight in a distant band can pull either one far out. The d shell of Pa is wide enough to take in part of its neighbours' states, so its count can be too high. In reality the 5f states of Pa are much changed by spin–orbit coupling and by correlation, which are left out, so their figures are only a rough guide.", "A run for this analysis departs from the ground state's: the energy differs by over 25 meV per atom and the gap between the same k-points is 0.10 eV in place of 0.72. So one of the two isn't converged, or they are in different states. For that reason its figures, which follow, don't count as the crystal's values. States within 0.3 eV of the valence-band top: 94% Pa 5f, 3% Cl 3p and 1% Pa 6d. The highest filled state itself is 92% Pa 5f, 5% Cl 3p and 1% Pa 6d. States within 0.3 eV of the conduction-band bottom: 89% Pa 5f, 8% Cl 3p and 2% Pa 6d. The lowest empty state itself is 89% Pa 5f, 8% Cl 3p and 2% Pa 6d. The analysis covers only Pa 6d, Pa 5f and Cl 3p, so any other shell, such as the s of Pa, counts among the other orbitals, however large its part. The other spin's edge lies 2.12 eV below the top and 0.63 eV above the bottom. The top and the bottom have the same spin. In reality the 5f states of Pa are much changed by spin–orbit coupling and by correlation, which are left out, so their figures are only a rough guide.", "The remaining notes are on the crystal's structure and ground state.", "The ground state's moments on protactinium are the spins alone, without the orbital moments that spin–orbit coupling brings. The real moments on protactinium, and their order, may be quite different, or they may vanish."]}, "run_times": {"this_property": ["Our DFT code, r²SCAN+rVV10 single point with density of states, 2 runs (10 atoms, 10×10×10 k-mesh for the density of states, spin-polarised): 49 s (5×5×5 k-mesh) and 60 s (8×8×8 k-mesh) on 16 vCPUs (Intel Xeon)."]}}